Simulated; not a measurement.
{"material": "amorphous SiO₂/largely crystalline HfO₂ with an oxide layer of 75% B and 25% Nb", "family": "dipole layers between amorphous silica and largely crystalline hafnia", "design": {"dopant": "Nb", "codopant": "B", "share": 75}, "added_cations_1e14_per_cm2": {"B": 5.44, "Nb": 1.81}, "method": "Learned potentials made this structure. NEP89 quenched the two films, and PET-MAD relaxed them, and then, with every mass set to 25 u, melted the middle of the stack at 5000 K, held it at 3200 K for 4.5 ps, cooled it to 1400 K in 9 ps and then to 100 K, and relaxed it. r²SCAN at 500 eV (PAW, Γ point, dipole correction) then relaxed it for up to 12 steps, towards 0.12 eV/Å. Atoms tagged 0 stayed where the potentials put them, and those tagged 2 moved as one body. The undoped stacks' and crystalline oxides' values were calculated beforehand in the DFT code, with the same PAW files. A threshold shift is the vacuum step of a blank, which is the same stack with a layer of HfO₂, less this stack's.", "check_against_measurements": "This method missed its check: for six elements, differences between mean shifts were 0.32 V off, where 0.25 was allowed and predicting no change gives 0.44. That supports a large change's direction, and not its size. The other quantities are unchecked. No measured shift was compared for B. No measured shift was compared for Nb.", "limits": "There is no silicon channel, gate metal or fixed charge, and the layer was put at the interface by hand. The potentials have no explicit long-range electrostatics. PET-MAD's energies favour large dipoles more than r²SCAN's do, so it probably exaggerates differences between layers. The slab's free faces can set its gap. The melt's height is fixed by an assumed volume for each oxide, which the added thickness mostly repeats.", "note": "This is one small glass. Its step scatters from glass to glass by 0.6 to 1.2 V, depending on the layer, so only the mean of many is a prediction. A state's shares are as the DFT code divides it among the atoms, and another division would give other shares.", "zero_of_the_shifts": "The blank only adds HfO₂ to HfO₂, which should shift nothing, yet its vacuum step lies 0.26 ± 0.05 V from that of the stack with no layer, for an unknown cause. So the zero of these shifts is unsure by about that much, and those from the blank were mostly more negative than the measured ones. This layer's mean shift is negative from the blank and positive from the stack with no layer, so the calculation doesn't show which way it moves a threshold.", "threshold_shift_of_all_cells_V": {"mean": -0.099, "standard_error": 0.079, "cells": 126, "mean_from_the_stack_with_no_layer": 0.168}, "r2SCAN": {"vacuum_step_hafnia_less_silica_eV": -0.822, "slab_gap_eV": 3.29, "highest_filled_state_shares": {"O": 0.95, "Si": 0.0, "Hf": 0.05, "B": 0.0, "Nb": 0.0}, "lowest_empty_state_shares": {"O": 0.34, "Si": 0.01, "Hf": 0.05, "B": 0.0, "Nb": 0.6}, "threshold_shift_V": -0.874, "largest_force_left_eV_per_angstrom": 0.071, "dopants": {"B": {"effective_coordination_number": 2.99, "oxygen_bond_angstrom": 1.371, "share_of_its_oxygens_on_Si": 0.36, "share_of_its_oxygens_on_Hf": 0.36}, "Nb": {"effective_coordination_number": 4.52, "oxygen_bond_angstrom": 1.92, "share_of_its_oxygens_on_Si": 0.22, "share_of_its_oxygens_on_Hf": 0.67}}, "Si_O_Si_bridges": 45, "oxygens_on_one_Si": 6, "O_O_bonds": 0}, "structure_from_the_learned_potentials": {"cell_angstrom": [10.5, 10.5, 29.0], "elements": "O O O O O Si Si O O O O O O O Si O O Si O O O Si Si Si Si O O Si O O O Si O Si O O O O O O O Si O O O Si O Si O O Si Si O O Si O Si O O Si Si O O O Si O Si O O Si O Si O O O O Hf Hf O Hf Hf O O O O O O O O Hf O O Hf Hf O Hf O Hf Hf O O O Hf O Hf Hf O Hf O Hf O O O O Hf O Hf Hf O Hf O Hf O Hf O O O O O O O O O O O O O O O Hf Hf Hf O O B O O O B O O O O O Nb B O O B O O B O Nb O B", "tags": "0001000011000001111000010111010011111001001001101011111011010011100111102112122122111112222121222111112112221121221212221112111222121122212121121111111111111111111111", "positions_angstrom": [[8.595, 2.858, 5.272], [7.49, 2.323, 7.582], [4.572, 2.184, 7.867], [4.71, 10.145, 13.657], [8.938, 7.068, 8.524], [7.246, 3.088, 6.173], [4.482, 1.883, 6.277], [7.182, 4.684, 6.456], [7.898, 3.092, 11.556], [5.955, 10.394, 9.112], [0.291, 10.341, 7.937], [3.583, 8.041, 5.82], [9.866, 8.601, 6.23], [5.073, 6.066, 6.384], [10.054, 2.414, 5.874], [10.025, 4.643, 11.571], [2.0, 5.354, 12.096], [5.032, 1.261, 9.155], [3.685, 0.625, 9.785], [5.875, 2.416, 5.593], [7.478, 7.368, 6.422], [3.532, 6.531, 6.424], [8.811, 2.454, 8.504], [3.544, 0.706, 13.944], [6.568, 6.095, 6.959], [8.821, 3.831, 9.314], [1.36, 0.582, 10.201], [5.14, 3.236, 13.499], [2.935, 6.519, 7.945], [3.399, 4.745, 9.972], [10.207, 0.818, 5.536], [3.209, 9.513, 6.408], [4.256, 4.007, 12.404], [0.56, 8.734, 11.178], [2.592, 1.004, 17.962], [6.012, 2.072, 12.838], [9.003, 1.152, 9.424], [2.65, 5.409, 5.61], [6.499, 6.269, 8.58], [5.786, 2.241, 10.209], [4.184, 0.282, 6.032], [2.167, 3.931, 6.152], [1.003, 5.711, 9.654], [8.343, 9.506, 8.049], [10.048, 2.59, 7.484], [7.651, 6.863, 9.561], [2.703, 0.795, 12.584], [9.527, 10.202, 8.946], [7.878, 5.774, 10.733], [0.786, 3.398, 5.448], [2.974, 4.224, 11.454], [1.541, 1.409, 11.606], [9.887, 9.256, 10.184], [2.017, 8.753, 10.366], [0.666, 5.738, 11.253], [2.064, 4.099, 7.786], [2.527, 10.037, 9.464], [2.756, 0.633, 15.345], [1.741, 9.798, 5.812], [8.632, 4.332, 10.832], [8.673, 8.107, 7.254], [3.147, 9.31, 8.01], [0.199, 7.224, 11.596], [5.145, 9.277, 11.454], [6.413, 9.662, 10.512], [3.262, 2.797, 5.747], [2.335, 5.307, 8.857], [7.191, 8.273, 10.234], [7.248, 0.336, 11.32], [6.803, 1.905, 11.449], [0.153, 1.332, 12.491], [0.245, 10.005, 6.346], [3.972, 2.688, 23.661], [5.239, 2.696, 19.942], [7.77, 6.316, 19.422], [1.531, 2.687, 23.722], [6.914, 9.787, 17.594], [2.68, 4.436, 23.296], [9.18, 7.936, 21.707], [3.93, 4.352, 19.431], [0.092, 6.186, 22.197], [9.221, 9.691, 23.658], [5.664, 8.141, 18.057], [2.72, 7.879, 18.079], [8.248, 7.872, 17.361], [5.183, 9.744, 20.137], [4.138, 2.258, 14.399], [9.22, 2.69, 23.66], [6.779, 2.688, 23.715], [2.679, 0.936, 23.295], [6.46, 0.939, 21.896], [2.243, 4.632, 18.397], [7.926, 4.438, 23.289], [1.176, 2.714, 18.694], [1.53, 9.684, 23.72], [0.093, 2.688, 22.191], [9.183, 0.944, 21.704], [1.338, 9.74, 18.472], [9.033, 0.9, 19.576], [0.122, 0.889, 18.358], [10.054, 4.11, 17.928], [2.739, 9.732, 19.83], [2.679, 7.935, 23.297], [6.739, 6.034, 15.755], [2.877, 6.224, 16.84], [5.342, 6.188, 22.187], [6.456, 4.439, 21.898], [7.927, 7.937, 23.289], [4.409, 2.931, 17.476], [3.965, 0.909, 19.542], [3.932, 0.939, 21.71], [7.998, 9.605, 19.345], [6.78, 6.189, 23.713], [3.973, 9.691, 23.667], [9.178, 7.816, 19.561], [3.931, 7.942, 21.71], [4.172, 8.103, 19.537], [7.929, 0.939, 23.287], [1.208, 0.937, 21.906], [0.095, 9.686, 22.191], [10.226, 6.14, 20.058], [8.857, 4.499, 19.546], [2.742, 2.637, 19.932], [5.342, 2.688, 22.188], [7.594, 9.966, 15.688], [7.919, 1.132, 17.809], [10.316, 2.754, 20.127], [1.206, 4.439, 21.91], [1.532, 6.186, 23.728], [3.975, 6.188, 23.664], [10.442, 8.279, 17.873], [6.78, 9.689, 23.715], [4.773, 6.191, 20.089], [10.49, 9.564, 20.069], [9.177, 4.444, 21.705], [3.928, 4.442, 21.707], [9.221, 6.187, 23.669], [7.871, 2.629, 19.822], [1.208, 7.932, 21.908], [6.51, 2.472, 18.303], [5.341, 9.689, 22.192], [6.535, 6.268, 17.688], [4.628, 5.533, 17.712], [6.458, 7.939, 21.898], [10.257, 0.129, 13.062], [7.194, 4.329, 18.037], [5.966, 4.146, 14.528], [1.181, 2.562, 16.612], [6.066, 5.519, 14.719], [4.005, 7.985, 13.065], [9.861, 4.245, 14.832], [3.68, 7.023, 15.244], [2.639, 4.215, 15.692], [0.941, 6.2, 16.294], [3.074, 2.41, 16.253], [9.474, 8.317, 16.885], [9.736, 8.969, 15.723], [5.429, 0.628, 18.02], [4.64, 9.125, 12.709], [5.433, 6.321, 13.804], [2.048, 2.902, 11.29], [4.349, 7.114, 14.073], [9.273, 0.066, 14.017], [0.436, 4.413, 16.151], [0.416, 9.507, 12.596], [8.818, 9.838, 15.109]]}, "structure_after_r2SCAN": {"cell_angstrom": [10.5, 10.5, 29.0], "elements": "O O O O O Si Si O O O O O O O Si O O Si O O O Si Si Si Si O O Si O O O Si O Si O O O O O O O Si O O O Si O Si O O Si Si O O Si O Si O O Si Si O O O Si O Si O O Si O Si O O O O Hf Hf O Hf Hf O O O O O O O O Hf O O Hf Hf O Hf O Hf Hf O O O Hf O Hf Hf O Hf O Hf O O O O Hf O Hf Hf O Hf O Hf O Hf O O O O O O O O O O O O O O O Hf Hf Hf O O B O O O B O O O O O Nb B O O B O O B O Nb O B", "tags": "0001000011000001111000010111010011111001001001101011111011010011100111102112122122111112222121222111112112221121221212221112111222121122212121121111111111111111111111", "positions_angstrom": [[8.595, 2.858, 5.272], [7.49, 2.323, 7.582], [4.572, 2.184, 7.867], [4.705, 10.079, 13.505], [8.938, 7.068, 8.524], [7.246, 3.088, 6.173], [4.482, 1.883, 6.277], [7.182, 4.684, 6.456], [7.944, 3.06, 11.538], [5.989, 10.397, 9.042], [0.291, 10.341, 7.937], [3.583, 8.041, 5.82], [9.866, 8.601, 6.23], [5.073, 6.066, 6.384], [10.054, 2.414, 5.874], [10.044, 4.644, 11.56], [2.025, 5.354, 12.087], [5.062, 1.256, 9.133], [3.732, 0.612, 9.782], [5.875, 2.416, 5.593], [7.478, 7.368, 6.422], [3.532, 6.531, 6.424], [8.811, 2.454, 8.504], [3.556, 0.649, 13.808], [6.568, 6.095, 6.959], [8.829, 3.834, 9.305], [1.386, 0.621, 10.1], [5.15, 3.194, 13.423], [2.935, 6.519, 7.945], [3.417, 4.764, 9.949], [10.207, 0.818, 5.536], [3.209, 9.513, 6.408], [4.269, 3.949, 12.321], [0.571, 8.734, 11.169], [2.609, 0.973, 17.738], [6.055, 2.042, 12.796], [9.0, 1.152, 9.425], [2.65, 5.409, 5.61], [6.499, 6.269, 8.58], [5.842, 2.229, 10.174], [4.184, 0.282, 6.032], [2.167, 3.931, 6.152], [1.009, 5.715, 9.658], [8.343, 9.506, 8.049], [10.048, 2.59, 7.484], [7.656, 6.849, 9.56], [2.712, 0.793, 12.458], [9.527, 10.202, 8.946], [7.89, 5.761, 10.731], [0.786, 3.398, 5.448], [2.979, 4.225, 11.414], [1.545, 1.43, 11.513], [9.895, 9.26, 10.182], [2.029, 8.782, 10.371], [0.683, 5.741, 11.26], [2.064, 4.099, 7.786], [2.556, 10.045, 9.453], [2.747, 0.543, 15.185], [1.741, 9.798, 5.812], [8.653, 4.325, 10.829], [8.673, 8.107, 7.254], [3.147, 9.31, 8.01], [0.22, 7.228, 11.6], [5.111, 9.241, 11.302], [6.419, 9.647, 10.442], [3.262, 2.797, 5.747], [2.335, 5.307, 8.857], [7.215, 8.264, 10.218], [7.252, 0.295, 11.283], [6.85, 1.875, 11.415], [0.148, 1.357, 12.376], [0.245, 10.005, 6.346], [4.003, 2.625, 23.418], [5.257, 2.65, 19.706], [7.797, 6.272, 19.197], [1.562, 2.624, 23.478], [6.906, 9.73, 17.407], [2.711, 4.374, 23.053], [9.211, 7.874, 21.464], [3.945, 4.289, 19.199], [0.123, 6.123, 21.954], [9.252, 9.629, 23.414], [5.66, 8.094, 17.836], [2.725, 7.799, 17.867], [8.266, 7.846, 17.152], [5.207, 9.683, 19.889], [4.156, 2.182, 14.283], [9.251, 2.628, 23.416], [6.81, 2.626, 23.471], [2.71, 0.874, 23.052], [6.491, 0.876, 21.653], [2.245, 4.569, 18.17], [7.957, 4.376, 23.045], [1.174, 2.673, 18.478], [1.562, 9.622, 23.477], [0.124, 2.626, 21.948], [9.214, 0.882, 21.46], [1.357, 9.678, 18.24], [9.041, 0.851, 19.34], [0.145, 0.83, 18.152], [10.055, 4.038, 17.701], [2.765, 9.684, 19.585], [2.71, 7.873, 23.054], [6.758, 6.058, 15.578], [2.832, 6.143, 16.634], [5.373, 6.126, 21.944], [6.487, 4.376, 21.654], [7.958, 7.875, 23.046], [4.421, 2.903, 17.262], [3.987, 0.859, 19.314], [3.963, 0.876, 21.466], [8.023, 9.551, 19.133], [6.811, 6.126, 23.47], [4.004, 9.628, 23.424], [9.214, 7.756, 19.315], [3.962, 7.88, 21.467], [4.184, 8.047, 19.31], [7.96, 0.876, 23.044], [1.239, 0.875, 21.662], [0.126, 9.624, 21.947], [10.259, 6.083, 19.802], [8.869, 4.449, 19.314], [2.75, 2.582, 19.705], [5.373, 2.626, 21.945], [7.53, 9.936, 15.481], [7.934, 1.071, 17.586], [10.316, 2.703, 19.892], [1.237, 4.376, 21.667], [1.564, 6.123, 23.484], [4.006, 6.126, 23.42], [10.472, 8.237, 17.6], [6.812, 9.627, 23.472], [4.849, 6.129, 19.83], [10.532, 9.476, 19.826], [9.208, 4.382, 21.461], [3.96, 4.38, 21.464], [9.252, 6.125, 23.425], [7.873, 2.572, 19.594], [1.239, 7.87, 21.665], [6.538, 2.427, 18.071], [5.372, 9.627, 21.948], [6.508, 6.214, 17.515], [4.612, 5.475, 17.476], [6.489, 7.877, 21.655], [10.236, 0.168, 12.961], [7.208, 4.283, 17.818], [5.936, 4.149, 14.433], [1.15, 2.467, 16.389], [6.065, 5.529, 14.567], [3.953, 7.936, 12.884], [9.814, 4.168, 14.61], [3.631, 6.924, 15.027], [2.618, 4.127, 15.48], [0.905, 6.112, 16.055], [3.056, 2.329, 16.097], [9.473, 8.294, 16.645], [9.696, 8.975, 15.49], [5.432, 0.595, 17.797], [4.607, 9.071, 12.551], [5.449, 6.32, 13.627], [2.025, 2.932, 11.22], [4.32, 7.056, 13.879], [9.204, 0.125, 13.857], [0.42, 4.317, 15.902], [0.428, 9.54, 12.562], [8.758, 9.844, 14.915]]}, "run_times": ["melt and quench of 2 cells with the learned potential PET-MAD, 64 runs (166 atoms): 2,622 to 7,358 s each on 4 vCPUs (AMD EPYC, Intel Xeon).", "r²SCAN relaxation, 128 runs (166 atoms): 108 to 1,376 s each on 16 vCPUs (AMD EPYC, Intel Xeon).", "HSE06 single point, 4 runs (166 atoms): 600 to 848 s each on 16 vCPUs (AMD EPYC, Intel Xeon)."]}